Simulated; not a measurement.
{"formula": "BaU4O10", "space_group": "I4/mmm", "property": "plasma frequency and Fermi velocity", "method": {"name": "r²SCAN+U (U = 1 eV on uranium)", "program": "The DFT code and BoltzTraP2 26.3.1", "known_error": "In our tests on 28 metals, its plasma frequencies missed the measured ones by 13% in the median and were mostly too high, most of all in the magnets Fe and FeSn, at 1.7 and 2.6 times the measured."}, "notes": ["BoltzTraP2 interpolated the bands from 507 irreducible k-points. The sums over the Fermi surface are at 300 K, without spin–orbit coupling, averaged over magnetic domains. The plasma frequency is Drude's, unscreened. All electrons are taken to have one mean free path λ, which isn't calculated. Correlations that make electrons heavier are left out.", "In reality an actinide's 5f bands are much changed by spin–orbit coupling and by correlation, which are left out, so these figures are only a rough guide wherever those bands reach the Fermi level.", "These figures depend on the U, and this method can leave a real Mott insulator metallic.", "These are the figures of the magnetic order that is given, and can change much with that order.", "The remaining notes are on the crystal's structure and ground state.", "The ground state's moments on uranium are the spins alone, without the orbital moments that spin–orbit coupling brings. The real moments on uranium, and their order, may be quite different, or they may vanish.", "r²SCAN+U can choose the wrong magnetic order, or give one to a crystal that really has none."], "caution": "Some of these results are doubtful; see the notes after them.", "values": {"plasma_frequency_eV": 0.97, "rms_fermi_velocity_1e5_m_per_s": 1.59, "resistivity_times_mean_free_path_1e-16_ohm_m2": 87.4, "lowest_plasma_frequency_eV": 0.11, "highest_plasma_frequency_eV": 1.18, "resistivity_times_mean_free_path_along_best_axis_1e-16_ohm_m2": 58.5, "resistivity_times_mean_free_path_along_worst_axis_1e-16_ohm_m2": null, "spin_polarisation_of_current_percent": 100}, "structure": {"cell": {"a": 3.839, "c": 28.591}, "sites": [["Ba", "2a", 0, 0, 0], ["U", "4e", 0, 0, 0.2015], ["U", "4e", 0, 0, 0.3966], ["O", "4d", 0, 0.5, 0.25], ["O", "8g", 0, 0.5, 0.0652], ["O", "8g", 0, 0.5, 0.1555]], "relaxed_in": "r²SCAN+U (U = 1 eV on uranium)", "starting_structure": "a calculated one from the Alexandria database"}, "ground_state": {"method": "r²SCAN+U", "program": "dft", "energy_above_hull_meV_per_atom": 91, "magnetic_order": "ferromagnetic", "kind_of_order_is_decided_in_this_method": false}, "notes_on_the_results": {"notes": ["The plasma frequency is 1.18 eV in the ab plane and 0.11 along c, with a root mean square of 0.97.", "The resistivity times λ is 58.5 × 10⁻¹⁶ Ω m² in the ab plane and 7100 along c, with a harmonic mean of 87.4. A product of over 999 isn't given as a value, since it is only rough, and the k-mesh's noise can make it far too low.", "The mean plasma frequency is 0.97 eV for the majority spin and 0.00 eV for the minority spin, which add in squares. In these sums the two spins have 0.20 and 0.00 states per eV and atom. With one relaxation time, the current's spin polarisation is 100%, in favour of the majority spin.", "A plasma frequency under 0.2 eV may be mostly the k-mesh's noise.", "The remaining notes are on the crystal's structure and ground state.", "The magnetic order is undecided, since a further order might lie lower by a rougher run, and the search that included it couldn't be completed.", "The crystal comes out as a metal with its U, which suits insulators: a U favours moments, and an order of charges or orbitals that would open a gap can be missed."]}, "run_times": {"this_property": ["r²SCAN+U single point with band energies, 5 runs (15 atoms, 768 k-points, spin-polarised): from 6.2 min (bands at 80 k-points) to 11 min (bands at 507 k-points) on 16 vCPUs (Intel Xeon), summing to 40 min.", "BoltzTraP2, band interpolation and Boltzmann transport, 3 runs (15 atoms, 4 bands): from 2 s (80 irreducible k-points) to 3 s (507 irreducible k-points) on 4 vCPUs (Intel Xeon), summing to 7 s.", "Together these used 11 vCPU-hours."]}}